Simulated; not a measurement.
{"layers_of": "Cl", "formula": "Cl", "series": "Only the coverage changes.", "face": "Cu(111)", "about": "Part of a network of reactions for the thermal atomic layer deposition of Cu on itself. The slab was cut from the crystal at rev-vdW-DF2's lattice (a = 3.608 Å), and is 6.2 Å thick, with its lowest 50% of atoms held. In rev-vdW-DF2's tests of this slab with Cl, CO and an adatom, a finer k-mesh than the energies' moved an energy of adsorption by up to 0.02 eV (1.4%), a wider cell (where the site was the same) by 0.03 eV (2.2%), and more held layers by 0.04 eV (3.0%), where the percentages are of those energies' mean size.", "method": "Plane-wave PAW DFT in our DFT code. rev-vdW-DF2 made the structures and vibrations, from starts that learned potentials proposed, and r²SCAN+rVV10, optB88-vdW and RPBE are single points on those structures. optB88-vdW is close kin to rev-vdW-DF2, so their agreement shows little. RPBE has no dispersion, so it binds large fragments too weakly, to the slab and to each other. A star marks what is adsorbed. Energies are electronic, with no zero-point energy unless they say so. PET-MAD ran with D3 dispersion. The slab is Cu64, with its lowest 32 atoms held, in a cell of 0.90 nm² by 22.5 Å, with a dipole correction. Its k-mesh is 2×2 shifted for structures and 4×4 shifted for energies, which are extrapolated from a Gaussian smearing of 0.2 eV. Each energy had a search for lower electronic states. rev-vdW-DF2's also tested for a magnet, and the other methods have spin only where it found one. Each layer is the lowest that was found with every copy whole and touching the slab, and with no atom of the slab over about 1.8 Å from its site. It has to repeat with the cell, so an order that doesn't fit is missed. Copies may not come within bonding distance, of about 1.25 single bonds, except by metal, Si or B atoms, or as bare P. Nothing here tests a layer against breaking up, or against a compound of the film.", "known_errors": ["Against 9 binding energies of H, O and small molecules on Ru, Rh and Ir, derived from measurements, the mean absolute error was 0.33 eV (29% of the mean size) in rev-vdW-DF2, 0.49 (43%) in r²SCAN+rVV10, 0.33 (29%) in optB88-vdW and 0.29 (25%) in RPBE. In rev-vdW-DF2, all of them were too strong. RPBE's error is mostly that of NH₃ and two alkanes, which it binds too weakly or not at all. In rev-vdW-DF2, 7 differences between them of over 0.2 eV (0.61 on average) were 25% off, and 100% had the right sign. So rev-vdW-DF2 missed our pass mark (0.2 eV and 25%, with differences under 50% off and 85% right in sign). Trends between faces are barely tested. No measured case had a halogen, a precursor or a large ligand, or was on Mo or a compound.", "Against the 7 densest layers seen in vacuum on Ru and Rh, the mean absolute error was 0.10 of a layer (17% of the mean size) in rev-vdW-DF2, 0.14 (23%) in r²SCAN+rVV10, 0.10 (17%) in optB88-vdW and 0.08 (14%) in RPBE. Ours end where one more molecule binds by under 30 kT, partly at assumed temperatures, and Cl's and Br's were 56% and 31% too dense in rev-vdW-DF2, though slow sticking may limit the measured ones. Against 2 measured falls of binding with coverage on Ru, the mean absolute error was 0.18 eV (41% of the mean size) in rev-vdW-DF2, 0.15 (34%) in r²SCAN+rVV10, 0.18 (40%) in optB88-vdW and 0.07 (16%) in RPBE. So rev-vdW-DF2 met our pass mark (20% in the layers, and 0.2 eV and 50% in the falls). No measured case was of a large ligand, or on Mo or a compound.", "For 42 random fragments and faces, a search twice as long from another seed differed by 0.010 eV a copy on average over 216 counts (4% of their mean change with coverage), and 0.24 at worst, where no atom of the slab had moved by over 0.8 Å. Where one had, it was 0.037 eV a copy on average over 69 counts (11% of their mean change with coverage), and 0.23 at worst.", "In 54 random cases with no spin in the narrower cells, VASP's r²SCAN+rVV10 gave the changes in a copy's mean energy with coverage within 0.011 eV of this program's on average (2.4% of their mean size), and 0.05 eV at worst."], "search": "At each count the learned potential PET-MAD began 64 to 80 relaxations, of ordered and random arrangements and of changes to the lowest. Another learned potential also ranked the lowest, with short anneals. DFT relaxed up to 4 of each count, and a lower one may exist.", "reaction": "½ Cl2(g) → Cl*", "how_to_read": "A further copy's energy is the mean for those added since the row before. Structures have z from the clean slab's highest atom. Only the last listed copy vibrates, with everything else still, and it needn't be a typical one.", "clean_face_in_rev-vdW-DF2": {"sides_Å": [[10.2, 0.0], [-5.1, 8.84]], "repeats_of_its_smallest_cell": 16, "work_function_eV": 5.02, "highest_atoms_Å": "Cu -0.03 1.49 -2.06; Cu -1.30 3.70 -2.06; Cu -2.58 5.91 -2.06; Cu -3.85 8.12 -2.06; Cu 2.52 1.49 -2.06; Cu 1.25 3.70 -2.06; Cu -0.03 5.91 -2.06; Cu -1.30 8.12 -2.06; Cu 5.08 1.49 -2.06; Cu 3.80 3.70 -2.06; Cu 2.52 5.91 -2.06; Cu 1.25 8.12 -2.06; Cu 7.63 1.49 -2.06; Cu 6.35 3.70 -2.06; Cu 5.07 5.91 -2.06; Cu 3.80 8.12 -2.06; Cu 1.24 0.75 0.00; Cu -0.03 2.96 0.00; Cu -1.31 5.17 0.00; Cu -2.58 7.38 0.00; Cu 3.80 0.75 0.00; Cu 2.52 2.96 0.00; Cu 1.24 5.17 0.00; Cu -0.03 7.38 0.00; Cu 6.35 0.75 0.00; Cu 5.07 2.96 0.00; Cu 3.80 5.17 0.00; Cu 2.52 7.38 0.00; Cu 8.90 0.75 0.00; Cu 7.62 2.96 0.00; Cu 6.35 5.17 0.00; Cu 5.07 7.38 0.00"}, "layers": [{"copies": 1, "per_nm²": 1.1, "each_further_copy_eV": {"rev-vdW-DF2": -1.97, "r²SCAN+rVV10": -2.35, "optB88-vdW": -1.98, "RPBE": -1.53, "range": "0.82 eV, 42% of their mean size (0.38 eV without RPBE)", "signs": "agree"}, "in_rev-vdW-DF2": {"copies_by_their_bonds": {"Cl to 3 Cu": 1}, "bonds_to_the_slab_Å": {"Cl–Cu": "2.38 to 2.39"}, "mean_bader_charge_e": -0.5, "work_function_eV": 5.11, "largest_move_of_a_slab_atom_Å": 0.07, "the_last_copy's_wavenumbers_cm-1": "97 100 214", "structure_Å": "Cl 1.25 6.64 1.86"}}, {"copies": 3, "per_nm²": 3.3, "each_further_copy_eV": {"rev-vdW-DF2": -1.99, "r²SCAN+rVV10": -2.35, "optB88-vdW": -2.0, "RPBE": -1.55, "range": "0.80 eV, 41% of their mean size (0.36 eV without RPBE)", "signs": "agree"}, "mean_of_all_copies_eV": {"rev-vdW-DF2": -1.98, "r²SCAN+rVV10": -2.35, "optB88-vdW": -1.99, "RPBE": -1.54}, "in_rev-vdW-DF2": {"copies_by_their_bonds": {"Cl to 3 Cu": 3}, "bonds_to_the_slab_Å": {"Cl–Cu": "2.37 to 2.39"}, "to_the_nearest_other_copy_Å": "3.87 to 3.88", "mean_bader_charge_e": -0.49, "work_function_eV": 5.33, "largest_move_of_a_slab_atom_Å": 0.08, "the_last_copy's_wavenumbers_cm-1": "99 105 220", "structure_Å": "Cl 0.01 4.43 1.87; Cl -2.58 8.86 1.86; Cl 1.22 8.11 1.87"}}, {"copies": 4, "per_nm²": 4.4, "each_further_copy_eV": {"rev-vdW-DF2": -2.03, "r²SCAN+rVV10": -2.4, "optB88-vdW": -2.04, "RPBE": -1.56, "range": "0.84 eV, 42% of their mean size (0.37 eV without RPBE)", "signs": "agree"}, "mean_of_all_copies_eV": {"rev-vdW-DF2": -1.99, "r²SCAN+rVV10": -2.37, "optB88-vdW": -2.0, "RPBE": -1.54}, "in_rev-vdW-DF2": {"copies_by_their_bonds": {"Cl to 3 Cu": 4}, "bonds_to_the_slab_Å": {"Cl–Cu": "2.36 to 2.41"}, "to_the_nearest_other_copy_Å": "3.89 to 3.94", "mean_bader_charge_e": -0.48, "work_function_eV": 5.42, "largest_move_of_a_slab_atom_Å": 0.07, "the_last_copy's_wavenumbers_cm-1": "95 109 220", "structure_Å": "Cl 7.67 4.39 1.86; Cl -1.31 8.11 1.86; Cl 1.23 2.20 1.86; Cl 7.66 0.06 1.86"}}, {"copies": 5, "per_nm²": 5.5, "each_further_copy_eV": {"rev-vdW-DF2": -1.91, "r²SCAN+rVV10": -2.25, "optB88-vdW": -1.92, "RPBE": -1.42, "range": "0.83 eV, 44% of their mean size (0.34 eV without RPBE)", "signs": "agree"}, "mean_of_all_copies_eV": {"rev-vdW-DF2": -1.98, "r²SCAN+rVV10": -2.34, "optB88-vdW": -1.99, "RPBE": -1.52}, "in_rev-vdW-DF2": {"copies_by_their_bonds": {"Cl to 3 Cu": 4, "Cl to 2 Cu": 1}, "bonds_to_the_slab_Å": {"Cl–Cu": "2.31 to 2.40"}, "to_the_nearest_other_copy_Å": "3.74 to 3.85", "mean_bader_charge_e": -0.48, "work_function_eV": 5.56, "largest_move_of_a_slab_atom_Å": 0.07, "the_last_copy_is_bonded": "Cl to 3 Cu", "the_last_copy's_wavenumbers_cm-1": "101 111 224", "structure_Å": "Cl 9.56 1.84 1.91; Cl -0.02 5.87 1.86; Cl 2.59 -0.04 1.86; Cl 8.93 -2.16 1.84; Cl 6.32 3.74 1.87"}}, {"copies": 6, "per_nm²": 6.7, "each_further_copy_eV": {"rev-vdW-DF2": -1.79, "r²SCAN+rVV10": -2.13, "optB88-vdW": -1.81, "RPBE": -1.23, "range": "0.90 eV, 52% of their mean size (0.34 eV without RPBE)", "signs": "agree"}, "mean_of_all_copies_eV": {"rev-vdW-DF2": -1.95, "r²SCAN+rVV10": -2.31, "optB88-vdW": -1.96, "RPBE": -1.47}, "in_rev-vdW-DF2": {"copies_by_their_bonds": {"Cl to 3 Cu": 6}, "bonds_to_the_slab_Å": {"Cl–Cu": "2.30 to 2.53"}, "to_the_nearest_other_copy_Å": "3.53 to 3.54", "mean_bader_charge_e": -0.47, "work_function_eV": 5.69, "largest_move_of_a_slab_atom_Å": 0.09, "the_last_copy's_wavenumbers_cm-1": "100 128 234", "structure_Å": "Cl 2.30 1.68 1.88; Cl 5.31 -0.18 1.86; Cl -3.77 6.92 1.86; Cl 6.32 3.38 1.88; Cl -0.28 4.34 1.86; Cl 2.83 6.01 1.88"}}, {"copies": 7, "per_nm²": 7.8, "each_further_copy_eV": {"rev-vdW-DF2": -1.56, "r²SCAN+rVV10": -1.86, "optB88-vdW": -1.58, "RPBE": -1.0, "range": "0.86 eV, 57% of their mean size (0.30 eV without RPBE)", "signs": "agree"}, "mean_of_all_copies_eV": {"rev-vdW-DF2": -1.89, "r²SCAN+rVV10": -2.24, "optB88-vdW": -1.9, "RPBE": -1.4}, "in_rev-vdW-DF2": {"copies_by_their_bonds": {"Cl to 3 Cu": 4, "Cl to 2 Cu": 3}, "bonds_to_the_slab_Å": {"Cl–Cu": "2.24 to 2.56"}, "to_the_nearest_other_copy_Å": "3.46 to 3.53", "mean_bader_charge_e": -0.46, "work_function_eV": 5.87, "largest_move_of_a_slab_atom_Å": 0.09, "the_last_copy_is_bonded": "Cl to 2 Cu", "the_last_copy's_wavenumbers_cm-1": "85 145 242", "structure_Å": "Cl 6.07 3.77 1.87; Cl 5.33 -0.05 1.84; Cl 8.99 1.85 1.88; Cl 2.37 1.88 1.90; Cl -3.70 7.39 1.90; Cl -0.12 5.13 1.89; Cl 3.19 6.29 1.88"}}, {"copies": 8, "per_nm²": 8.9, "each_further_copy_eV": {"rev-vdW-DF2": -0.95, "r²SCAN+rVV10": -1.25, "optB88-vdW": -0.92, "RPBE": -0.2, "range": "1.05 eV, 127% of their mean size (0.33 eV without RPBE)", "signs": "agree"}, "mean_of_all_copies_eV": {"rev-vdW-DF2": -1.77, "r²SCAN+rVV10": -2.12, "optB88-vdW": -1.78, "RPBE": -1.25}, "in_rev-vdW-DF2": {"copies_by_their_bonds": {"Cl to 3 Cu": 8}, "bonds_to_the_slab_Å": {"Cl–Cu": "2.25 to 2.44"}, "to_the_nearest_other_copy_Å": "3.31", "mean_bader_charge_e": -0.45, "work_function_eV": 5.99, "largest_move_of_a_slab_atom_Å": 0.09, "the_last_copy's_wavenumbers_cm-1": "144 149 243", "structure_Å": "Cl 2.80 4.57 1.85; Cl -3.58 6.78 1.85; Cl 0.25 8.99 1.85; Cl -1.03 2.36 1.85; Cl -0.31 5.73 1.88; Cl 6.07 3.52 1.88; Cl 2.24 1.31 1.88; Cl 3.52 7.94 1.88"}}, {"copies": 9, "per_nm²": 10.0, "each_further_copy_eV": {"rev-vdW-DF2": -0.33, "r²SCAN+rVV10": -0.53, "optB88-vdW": -0.36, "RPBE": 0.36, "range": "0.89 eV, 225% of their mean size (0.20 eV without RPBE)", "signs": "differ, but only by RPBE's"}, "mean_of_all_copies_eV": {"rev-vdW-DF2": -1.61, "r²SCAN+rVV10": -1.94, "optB88-vdW": -1.62, "RPBE": -1.07}, "in_rev-vdW-DF2": {"copies_by_their_bonds": {"Cl to 3 Cu": 6, "Cl to 2 Cu": 2, "Cl to 1 Cu": 1}, "bonds_to_the_slab_Å": {"Cl–Cu": "2.15 to 2.62"}, "to_the_nearest_other_copy_Å": "3.26 to 3.35", "mean_bader_charge_e": -0.44, "work_function_eV": 6.27, "largest_move_of_a_slab_atom_Å": 0.23, "the_last_copy_is_bonded": "Cl to 3 Cu", "the_last_copy's_wavenumbers_cm-1": "158 192 248", "structure_Å": "Cl -0.85 6.69 1.86; Cl 4.29 3.74 1.89; Cl 4.46 9.66 1.93; Cl -2.49 3.87 1.87; Cl 2.63 6.56 1.89; Cl 5.99 0.81 1.99; Cl 2.64 0.82 1.91; Cl 0.94 3.75 1.87; Cl -4.14 6.70 1.84"}}, {"copies": 10, "per_nm²": 11.1, "each_further_copy_eV": {"rev-vdW-DF2": 2.42, "r²SCAN+rVV10": 2.55, "optB88-vdW": 2.49, "RPBE": 3.26, "range": "0.84 eV, 31% of their mean size (0.13 eV without RPBE)", "signs": "agree"}, "mean_of_all_copies_eV": {"rev-vdW-DF2": -1.21, "r²SCAN+rVV10": -1.49, "optB88-vdW": -1.21, "RPBE": -0.64}, "in_rev-vdW-DF2": {"copies_by_their_bonds": {"Cl to 3 Cu": 6, "Cl to 2 Cu": 2, "Cl to 1 Cu": 2}, "bonds_to_the_slab_Å": {"Cl–Cu": "2.22 to 2.35"}, "to_the_nearest_other_copy_Å": "2.91 to 2.99", "mean_bader_charge_e": -0.4, "work_function_eV": 6.61, "largest_move_of_a_slab_atom_Å": 0.23, "the_last_copy_is_bonded": "Cl to 1 Cu", "the_last_copy's_wavenumbers_cm-1": "142 160 193", "structure_Å": "Cl -1.32 8.33 1.74; Cl 1.28 6.63 1.82; Cl 1.45 3.54 1.74; Cl 8.79 2.35 1.68; Cl 3.78 8.10 1.86; Cl 5.90 1.61 1.95; Cl 4.34 4.33 1.96; Cl 6.42 6.46 1.68; Cl -1.25 5.19 2.49; Cl 1.20 0.71 2.51"}}, {"copies": 11, "per_nm²": 12.2, "each_further_copy_eV": {"rev-vdW-DF2": 1.11, "r²SCAN+rVV10": 1.23, "optB88-vdW": 1.1, "RPBE": 1.81, "range": "0.71 eV, 54% of their mean size (0.13 eV without RPBE)", "signs": "agree"}, "mean_of_all_copies_eV": {"rev-vdW-DF2": -1.0, "r²SCAN+rVV10": -1.25, "optB88-vdW": -1.0, "RPBE": -0.42}, "in_rev-vdW-DF2": {"copies_by_their_bonds": {"Cl to 3 Cu": 7, "Cl to 1 Cu": 4}, "bonds_to_the_slab_Å": {"Cl–Cu": "2.18 to 2.38"}, "to_the_nearest_other_copy_Å": "2.93 to 2.99", "mean_bader_charge_e": -0.37, "work_function_eV": 6.92, "largest_move_of_a_slab_atom_Å": 0.27, "the_last_copy_is_bonded": "Cl to 3 Cu", "the_last_copy's_wavenumbers_cm-1": "173 209 271", "structure_Å": "Cl -1.32 8.13 1.77; Cl 1.27 6.63 1.72; Cl 1.26 3.63 1.76; Cl 8.59 2.40 1.70; Cl 3.86 8.14 1.76; Cl 6.36 0.72 2.59; Cl 3.81 5.17 2.57; Cl 6.37 6.27 1.69; Cl -1.27 5.17 2.59; Cl 1.27 0.74 2.34; Cl 4.13 2.39 1.69"}}], "denser_layers": "The search stopped once further copies bound over 3.5 eV more weakly than a lone one on PET-MAD. The last rows may lie past any real saturation.", "unevenness": "In rev-vdW-DF2 these counts lie above patches of a thinner and a denser layer: 10 (0.65 eV a cell). Either the copies gather into islands, or the cell or the search missed a lower arrangement.", "lower_structures": ["In rev-vdW-DF2, with 10 in the cell, a start in which one of the slab's atoms left its site ended 2.89 eV a cell lower, so that layer is at best metastable."], "whether_the_methods_agree_on_further_copies": {"margin_eV": 0.05, "on_each_member's_sign": {"agree": 9, "disagree": 1}, "on_each_pair's_order": {"agree": 42, "disagree": 0, "too_close_to_tell": 3}}, "run_times": ["a search for a fragment's layers with the learned potential PET-MAD (75 atoms): 1,044 s on 16 vCPUs (Intel Xeon).", "anneals by molecular dynamics, and relaxations with a learned potential, and not DFT, 10 runs (65 to 75 atoms): 83 to 162 s each on one shared H100.", "relaxations with a learned potential, and not DFT, 10 runs (65 to 75 atoms): 1 to 3 s each on one shared H100.", "rev-vdW-DF2 relaxation of a slab in our DFT code, 37 runs (64 to 75 atoms): 29 to 287 s each on 16 vCPUs (AMD EPYC, Intel Xeon).", "rev-vdW-DF2 single point on a slab in our DFT code, with a search for lower electronic states, 12 runs (64 to 75 atoms): 61 to 1,069 s each on 16 vCPUs (AMD EPYC, Intel Xeon).", "r²SCAN+rVV10 single point on a slab in our DFT code, with a search for lower electronic states, 11 runs (64 to 75 atoms): 138 to 647 s each on 16 vCPUs (AMD EPYC, Intel Xeon).", "optB88-vdW single point on a slab in our DFT code, with a search for lower electronic states, 11 runs (64 to 75 atoms): 49 to 256 s each on 16 vCPUs (AMD EPYC, Intel Xeon).", "RPBE single point on a slab in our DFT code, with a search for lower electronic states, 11 runs (64 to 75 atoms): 39 to 115 s each on 16 vCPUs (AMD EPYC, Intel Xeon).", "rev-vdW-DF2 force constants of an adsorbate by finite differences in our DFT code, 10 runs (65 to 75 atoms): 67 to 274 s each on 16 vCPUs (AMD EPYC, Intel Xeon)."]}